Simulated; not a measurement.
{"formula": "ZrCu", "space_group": "Pm-3m", "property": "magnetic moments under pressure", "method": {"name": "r²SCAN, from cells of slightly less and more volume with the shape and atoms relaxed, at 0 K", "program": "dft", "known_error": "In our tests of r²SCAN on three strongly magnetic metals, the net moment's fall with pressure was within 12% of the measured one in two of them, but three times too small in YFe₂, and in 29 crystals whose d ln m/d ln V was 1 or more, another meta-GGA found no magnetic order in half, and typically differed by a factor of two in the rest."}, "notes": ["The remaining notes are on the crystal's structure and ground state.", "A real form can lie above another if it is made at high pressure or temperature. DFT can also misrank two forms, as r²SCAN puts rutile above anatase, and hcp Co above bcc.", "r²SCAN can give a metal moments that are too large, or that the real one lacks, and can choose the wrong order."], "structure": {"cell": {"a": 3.262}, "sites": [["Zr", "1a", 0, 0, 0], ["Cu", "1b", 0.5, 0.5, 0.5]], "relaxed_in": "r²SCAN", "starting_structure": "a calculated one from the Materials Project"}, "values": {"log_moment_slope_with_log_volume": 0.56, "hydrostatic_bulk_modulus_GPa": 125}, "measured": ["Measured on Cu50Zr50 (amorphous): bulk modulus 121.5 GPa (ultrasonic velocity).", "Measured on Cu50Zr50 (amorphous): bulk modulus 101.2 GPa (metallic glass)."], "ground_state": {"method": "r²SCAN", "program": "dft", "energy_above_hull_meV_per_atom": 46, "magnetic_order": "ferromagnetic"}, "notes_on_the_results": {"notes": ["With 2% less and more volume (steps of 0.02 in ln V), and the shape and atoms relaxed, in the same magnetic order, the pressure changes by +2.61 and −2.40 GPa, which is a bulk modulus of 125 GPa.", "The integral of the spin density's size, which is 0.39 μB per atom, changes by −1.14% when squeezed and by +1.10% when stretched, so d ln m/d ln V is 0.56. The net moment changes by −0.009 and +0.009 μB per formula unit.", "The remaining notes are on the crystal's structure and ground state.", "Another structure of this formula, one from the Materials Project in space group Cm, lies 25 meV per atom below the crystal."]}, "run_times": {"this_property": ["r²SCAN relaxation in a fixed cell, 3 runs (2 atoms, 6,912 k-points, spin-polarised, 1 step): 9 to 13 s each on 4 vCPUs (AMD EPYC), summing to 35 s."]}}